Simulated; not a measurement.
{"molecule": "IrCp(C2H4)", "what": "How (cyclopentadienyl)(ethylene)iridium ionises, takes up an electron and breaks into ions, in the gas", "formula": "C7H9Ir", "ligands": {"Cp": "cyclopentadienyl", "C2H4": "ethylene"}, "about": "Each species is calculated as one molecule in vacuum, in its lowest form found. Molecules are chosen to fill series, and some have never been made.", "series": ["The ions of MCp(C2H4), in the gas", "The ions of Ir(C2H4)X, in the gas", "The ions of IrCpL (L neutral), in the gas", "The ions of IrCp(C2H4)ₙ, in the gas", "Ions by the loss of Cp from MCp(C2H4), in the gas", "Ions by the loss of X from Ir(C2H4)X, in the gas", "Ions by the loss of Cp from IrCpL (L neutral), in the gas", "Ions by the loss of Cp from IrCp(C2H4)ₙ, in the gas", "Ions by the loss of C2H4 from MCp(C2H4), in the gas", "Ions by the loss of C2H4 from Ir(C2H4)X, in the gas", "Ions by the loss of L from IrCpL (L neutral), in the gas"], "method": {"program": "PySCF 2.15.1, with density fitting. Our own code converges most of its orbitals, by direct minimisation, moves the atoms, and does some of its sums in a faster order.", "structures": "Relaxed in ωB97X-D3(BJ) and def2-TZVP (def2-SVP on C and H past 12 atoms), with core potentials beyond Kr, and with diffuse s and p functions for an anion. Differences of its forces gave the harmonic vibrations. Hirshfeld's charges and spins rest on spherical, spin-restricted Hartree–Fock atoms in their ground configurations, with fractional fillings.", "search": "A neutral's shapes, conformers and spins were searched with the learned potential OrbMol-v2, and then with DFT. Each ion was relaxed in its likely spins, first in def2-SVP, from the neutral's structure, from forms that the potential proposed and, with up to 8 atoms, from stretched and bent ones. It's the lowest form that any start reached, even if its bonds changed. Other isomers weren't searched for, and may lie lower.", "energies": "Differences of single points on those structures, with all electrons and scalar relativity (X2C), in x2c-TZVPPall with diffuse s, p and d functions (on H, x2c-TZVPall with a diffuse s). Each electronic state is the lowest found in ωB97X-D3(BJ), and the other methods start from it. Open shells are unrestricted, and so is a singlet where that was found to lower it. The main method is ωB97M-V, whose VV10 term is added after convergence, and B2GP-PLYP is a double hybrid. Each species has the spin that is lowest in ωB97M-V, unless all three other functionals put another lower. PBE0, and r²SCAN more so, tend to spread a hole or an extra electron too widely, which makes such ions too stable. An anion counts only if it holds its electron, in ωB97M-V and at its own structure, since the energy of one that doesn't depends on the basis.", "CCSD(T)": "On BHandHLYP's determinant of the same state, in x2c-QZVPPall with diffuse s to f functions (on H, x2c-TZVPPall with diffuse s and p). The empty orbitals are cut to the natural ones with fillings over about 10⁻⁴, and MP2 adds the rest. The valence is correlated, with the outer core of groups 1 to 12 and the filled d shell of groups 13 and 14. It isn't extrapolated to a complete basis.", "shared_terms": "Every method's value includes the same spin–orbit shift, from two-component X2C with Boettger's screening, in a split-valence basis, with 30% exact and 70% non-collinear Slater exchange, whose spin part is scaled where a transition metal's spin would otherwise change. In tests that scaling itself lowered a state by up to 0.14 eV (2% of an ionisation energy), and which states had it isn't recorded. The shift can also miss much of a degenerate level's lowering, which matters most in small radicals of heavy metals. Adiabatic values and thresholds are for 0 K, with the same unscaled zero-point energies. Vertical ones have none. An affinity is positive where the anion lies below the neutral.", "neutrals_whose_search_was_refined_in_PBE0-D3(BJ)_in_dft": ["IrCp(C2H4)", "Cp", "IrCp", "C2H4"]}, "checks_against_measurements": ["On 24 measured vertical ionisation energies of transition metals' compounds (d⁰ and d¹⁰ halides and oxides, metallocenes and two carbonyls), ωB97M-V is off by a mean of 0.22 eV (2.3%), which passes the limit of 5% that was set beforehand, as do its trends. It had no case like this one, so this counts as unchecked.", "On 23 measured adiabatic ionisation energies of transition metals' compounds (small oxides, carbonyls, Cp compounds and three monofluorides), ωB97M-V is off by a mean of 0.22 eV (2.9%), which passes the limit of 5% that was set beforehand, as do its trends. It had no case like this one, so this counts as unchecked.", "On 36 measured adiabatic electron affinities of transition metals' compounds (mostly oxides and carbonyls, with only two halides), ωB97M-V is off by a mean of 0.20 eV (9.8%), which passes the limit of 12% that was set beforehand, as do its trends. It had no case like this one, so this counts as unchecked.", "On 14 measured vertical detachment energies (two thirds of them of metal halides' closed-shell anions), ωB97M-V is off by a mean of 0.13 eV (2.7%), but that is too few to judge. It gave no value for 1 more. Its mean signed error is -2.0%, and its largest is 0.22 eV. Its differences between related molecules are 17% off, and 5 of the 5 that are clearly not zero have the right sign. The other methods' mean errors are PBE0-D3(BJ) 11.1% on 14, r²SCAN-D4 15.0% on 14, B2GP-PLYP-D3(BJ) 5.4% on 14, CCSD(T) 1.2% on 14.", "On 16 measured thresholds of dissociative ionisation (of halomethanes, three hydrides and three carbonyls), ωB97M-V is off by a mean of 0.25 eV (2.1%), which passes the limit of 3% that was set beforehand, as do its trends. It had no case like this one, so this counts as unchecked.", "Vertical affinities and the other thresholds have no check of their own."], "check_of_the_search": "120 of these molecules, of up to 25 atoms, were drawn at random and calculated again from other starts, with twice the search. Of 63 main-group ones, 59 kept their ionisation energies and adiabatic affinity within 0.05 eV (about 0.5% of an ionisation energy), and in 1 a value changed by over 0.2 eV or only one search found the ion. Of 57 with a transition metal, 54 kept their ionisation energies and adiabatic affinity within 0.05 eV (about 0.5% of an ionisation energy), and in none a value changed by over 0.2 eV or only one search found the ion.", "check_in_a_second_code": "Psi4 1.11 repeated ωB97M-V's single points for 56 small molecules drawn at random, from its own first guess and with no search for the electronic state. Of 99 adiabatic ionisation energies and affinities, 88 agree within 0.02 eV (about 0.2% of an ionisation energy, or 1% of an affinity), and 9 differ by over 0.1 eV. In 8 of those Psi4's total energies are the higher, as they would be if it stopped in a higher state. The median difference is 0.3 meV. ", "doubts": ["Some of these results are doubtful; see the notes after them."], "ionisation": {"vertical_ionisation_energy": {"eV": {"ωB97M-V": 7.13, "PBE0-D3(BJ)": 7.05, "r²SCAN-D4": 6.98, "B2GP-PLYP-D3(BJ)": 7.13, "CCSD(T)": 7.18}, "agreement": "They agree on its sign, and span 0.20 eV (3% of ωB97M-V's).", "of_which_eV": {"spin–orbit": -0.04}}, "adiabatic_ionisation_energy": {"eV": {"ωB97M-V": 6.8, "PBE0-D3(BJ)": 6.79, "r²SCAN-D4": 6.79, "B2GP-PLYP-D3(BJ)": 6.86, "CCSD(T)": 6.9}, "agreement": "They agree on its sign, and span 0.11 eV (2% of ωB97M-V's).", "of_which_eV": {"zero-point": 0.02, "spin–orbit": -0.04}}, "the_ion's_relaxation_from_the_neutral's_structure_in_ωB97M-V_eV": -0.35, "the_orbital_that_is_emptied_in_ωB97M-V": {"percent_on": {"C 2p": 56, "Ir 5d": 39}, "rms_radius_Å": 1.9, "without_that_electron_it_is_a": "doublet"}}, "attachment": {"vertical_electron_affinity": {"eV": {"ωB97M-V": 0.59, "PBE0-D3(BJ)": 0.61, "r²SCAN-D4": 0.67, "B2GP-PLYP-D3(BJ)": 0.66, "CCSD(T)": 0.67}, "agreement": "They agree on its sign, and span 0.08 eV (14% of ωB97M-V's).", "of_which_eV": {"spin–orbit": -0.04}}, "adiabatic_electron_affinity": {"eV": {"ωB97M-V": 0.92, "PBE0-D3(BJ)": 0.86, "r²SCAN-D4": 0.93, "B2GP-PLYP-D3(BJ)": 0.88, "CCSD(T)": 0.96}, "agreement": "They agree on its sign, and span 0.10 eV (11% of ωB97M-V's).", "of_which_eV": {"zero-point": 0.09, "spin–orbit": -0.05}}, "anion's_vertical_detachment_energy": {"eV": {"ωB97M-V": 1.09, "PBE0-D3(BJ)": 1.08, "r²SCAN-D4": 1.1, "B2GP-PLYP-D3(BJ)": 1.09, "CCSD(T)": 1.1}, "agreement": "They agree on its sign, and span 0.02 eV (2% of ωB97M-V's).", "of_which_eV": {"spin–orbit": -0.09}}, "the_ion's_relaxation_from_the_neutral's_structure_in_ωB97M-V_eV": -0.24, "the_extra_electron's_orbital_in_the_relaxed_anion_in_ωB97M-V": {"percent_on": {"Ir 5d": 56, "C 2p": 33, "H 1s": 4}, "rms_radius_Å": 1.9, "without_that_electron_it_is_a": "singlet"}}, "breaking": {"a_threshold_is": "The least energy that an electron has to bring, for two parts at rest in their lowest forms. An ion can appear later than that, since no barrier or rate of breaking is calculated, and attachment happens only at the molecule's resonances, which aren't calculated either. A negative threshold means that the step gives out energy. To break a bond into neutrals or an ion pair, an electron usually has to excite the molecule first, which can take several eV more than the energy given. Only the breaks that are listed were calculated, and another, such as one within a ligand or the loss of H2 or HX, may need less.", "breaks": [{"parts": [{"species": "Ir(C2H4)", "name": "(ethylene)iridium", "spins": {"Ir(C2H4)": "doublet", "Ir(C2H4)⁺": "triplet", "Ir(C2H4)⁻": "singlet"}, "in_ωB97M-V_eV": {"adiabatic ionisation energy": 7.45, "adiabatic electron affinity": 0.48}}, {"species": "Cp", "name": "cyclopentadienyl radical", "spins": {"Cp": "doublet", "Cp⁺": "triplet", "Cp⁻": "singlet"}, "in_ωB97M-V_eV": {"adiabatic ionisation energy": 8.32, "adiabatic electron affinity": 1.78}}], "thresholds": [{"bond dissociation energy at 0 K": "IrCp(C2H4) → Ir(C2H4) + Cp", "eV": {"ωB97M-V": 3.84, "PBE0-D3(BJ)": 3.89, "r²SCAN-D4": 3.82, "B2GP-PLYP-D3(BJ)": 4.05, "CCSD(T)": 3.96}, "agreement": "They agree on its sign, and span 0.23 eV (6% of ωB97M-V's).", "of_which_eV": {"zero-point": -0.17, "spin–orbit": -0.14}}, {"dissociative ionisation": "e⁻ + IrCp(C2H4) → Ir(C2H4)⁺ + Cp + 2 e⁻", "eV": {"ωB97M-V": 11.29, "PBE0-D3(BJ)": 11.37, "r²SCAN-D4": 11.38, "B2GP-PLYP-D3(BJ)": 11.7, "CCSD(T)": 11.61}, "agreement": "They agree on its sign, and span 0.41 eV (4% of ωB97M-V's).", "of_which_eV": {"zero-point": -0.16, "spin–orbit": -0.2}, "dissociation_energy_of_IrCp(C2H4)⁺_into_these_in_ωB97M-V_eV": 4.49}, {"dissociative ionisation": "e⁻ + IrCp(C2H4) → Ir(C2H4) + Cp⁺ + 2 e⁻", "eV": {"ωB97M-V": 12.16, "PBE0-D3(BJ)": 12.13, "r²SCAN-D4": 12.02, "B2GP-PLYP-D3(BJ)": 12.23, "CCSD(T)": 12.35}, "agreement": "They agree on its sign, and span 0.33 eV (3% of ωB97M-V's).", "of_which_eV": {"zero-point": -0.09, "spin–orbit": -0.14}, "dissociation_energy_of_IrCp(C2H4)⁺_into_these_in_ωB97M-V_eV": 5.36}, {"dissociative attachment": "e⁻ + IrCp(C2H4) → Ir(C2H4)⁻ + Cp", "eV": {"ωB97M-V": 3.36, "PBE0-D3(BJ)": 3.24, "r²SCAN-D4": 3.06, "B2GP-PLYP-D3(BJ)": 3.6, "CCSD(T)": 3.08}, "agreement": "They agree on its sign, and span 0.54 eV (16% of ωB97M-V's).", "of_which_eV": {"zero-point": -0.21, "spin–orbit": 0.03}, "dissociation_energy_of_IrCp(C2H4)⁻_into_these_in_ωB97M-V_eV": 4.28}, {"dissociative attachment": "e⁻ + IrCp(C2H4) → Ir(C2H4) + Cp⁻", "eV": {"ωB97M-V": 2.06, "PBE0-D3(BJ)": 2.15, "r²SCAN-D4": 2.13, "B2GP-PLYP-D3(BJ)": 2.21, "CCSD(T)": 2.15}, "agreement": "They agree on its sign, and span 0.15 eV (7% of ωB97M-V's).", "of_which_eV": {"zero-point": -0.16, "spin–orbit": -0.14}, "dissociation_energy_of_IrCp(C2H4)⁻_into_these_in_ωB97M-V_eV": 2.98}, {"ion pair": "e⁻ + IrCp(C2H4) → Ir(C2H4)⁺ + Cp⁻ + e⁻", "eV": {"ωB97M-V": 9.5, "PBE0-D3(BJ)": 9.63, "r²SCAN-D4": 9.69, "B2GP-PLYP-D3(BJ)": 9.86, "CCSD(T)": 9.79}, "agreement": "They agree on its sign, and span 0.36 eV (4% of ωB97M-V's).", "of_which_eV": {"zero-point": -0.15, "spin–orbit": -0.2}}]}, {"parts": [{"species": "IrCp", "name": "(cyclopentadienyl)iridium", "spins": {"IrCp": "triplet", "IrCp⁺": "doublet", "IrCp⁻": "quartet"}, "in_ωB97M-V_eV": {"adiabatic ionisation energy": 6.4, "adiabatic electron affinity": 1.08}}, {"species": "C2H4", "name": "ethylene", "spins": {"C2H4": "singlet", "C2H4⁺": "doublet"}, "in_ωB97M-V_eV": {"adiabatic ionisation energy": 10.23}, "notes": ["No form of C2H4⁻ was found that holds its electron and lies less than 1 eV above C2H4, in ωB97X-D3(BJ) and without zero-point energy."]}], "thresholds": [{"bond dissociation energy at 0 K": "IrCp(C2H4) → IrCp + C2H4", "eV": {"ωB97M-V": 2.84, "PBE0-D3(BJ)": 3.02, "r²SCAN-D4": 2.99, "B2GP-PLYP-D3(BJ)": 3.12, "CCSD(T)": 2.97}, "agreement": "They agree on its sign, and span 0.28 eV (10% of ωB97M-V's).", "of_which_eV": {"zero-point": -0.11, "spin–orbit": -0.09}}, {"dissociative ionisation": "e⁻ + IrCp(C2H4) → IrCp⁺ + C2H4 + 2 e⁻", "eV": {"ωB97M-V": 9.23, "PBE0-D3(BJ)": 9.46, "r²SCAN-D4": 9.59, "B2GP-PLYP-D3(BJ)": 9.48, "CCSD(T)": 9.39}, "agreement": "They agree on its sign, and span 0.36 eV (4% of ωB97M-V's).", "of_which_eV": {"zero-point": -0.1, "spin–orbit": -0.08}, "dissociation_energy_of_IrCp(C2H4)⁺_into_these_in_ωB97M-V_eV": 2.44}, {"dissociative ionisation": "e⁻ + IrCp(C2H4) → IrCp + C2H4⁺ + 2 e⁻", "eV": {"ωB97M-V": 13.07, "PBE0-D3(BJ)": 13.23, "r²SCAN-D4": 13.16, "B2GP-PLYP-D3(BJ)": 13.4, "CCSD(T)": 13.44}, "agreement": "They agree on its sign, and span 0.37 eV (3% of ωB97M-V's).", "of_which_eV": {"zero-point": -0.17, "spin–orbit": -0.09}, "dissociation_energy_of_IrCp(C2H4)⁺_into_these_in_ωB97M-V_eV": 6.27}, {"dissociative attachment": "e⁻ + IrCp(C2H4) → IrCp⁻ + C2H4", "eV": {"ωB97M-V": 1.76, "PBE0-D3(BJ)": 1.92, "r²SCAN-D4": 1.79, "B2GP-PLYP-D3(BJ)": 1.99, "CCSD(T)": 1.71}, "agreement": "They agree on its sign, and span 0.28 eV (16% of ωB97M-V's).", "of_which_eV": {"zero-point": -0.13, "spin–orbit": -0.01}, "dissociation_energy_of_IrCp(C2H4)⁻_into_these_in_ωB97M-V_eV": 2.68}, {"ion pair": "e⁻ + IrCp(C2H4) → IrCp⁻ + C2H4⁺ + e⁻", "eV": {"ωB97M-V": 11.99, "PBE0-D3(BJ)": 12.13, "r²SCAN-D4": 11.95, "B2GP-PLYP-D3(BJ)": 12.27, "CCSD(T)": 12.18}, "agreement": "They agree on its sign, and span 0.32 eV (3% of ωB97M-V's).", "of_which_eV": {"zero-point": -0.19, "spin–orbit": -0.01}}]}], "notes": ["In ωB97M-V the lowest dissociative ionisation here is e⁻ + IrCp(C2H4) → IrCp⁺ + C2H4 + 2 e⁻, at 9.23 eV. It's the lowest in the other methods too.", "In ωB97M-V the lowest dissociative attachment here is e⁻ + IrCp(C2H4) → IrCp⁻ + C2H4, at 1.76 eV. It's the lowest in the other methods too."]}, "structures": [{"species": "IrCp(C2H4)", "spin": "singlet", "in_ωB97X-D3(BJ)": {"parts": [{"part": "Ir", "count": 1, "Hirshfeld_charge_e": 0.16}, {"part": "Cp", "count": 1, "distances_Å": {"Ir–C": [2.108, 2.115, 2.206, 2.255, 2.257]}, "Hirshfeld_charge_e": 0.03}, {"part": "C2H4", "count": 1, "distances_Å": {"Ir–C": [2.064, 2.065]}, "Hirshfeld_charge_e": -0.19}], "angles_degrees": {"C2H4–Ir–Cp": [155]}, "zero_point_energy_eV": 3.764, "atoms_Å": "Ir 0.000 0.000 0.000; C 1.131 1.741 0.400; C -0.274 1.935 0.790; C -0.550 1.085 1.899; C 0.629 0.294 2.094; C 1.702 0.770 1.268; H 1.651 2.299 -0.378; H -0.955 2.661 0.346; H -1.486 1.003 2.447; H 0.714 -0.525 2.808; H 2.728 0.409 1.267; C 0.109 -0.589 -1.976; C -1.280 -0.414 -1.566; H 0.471 -1.623 -2.085; H 0.584 0.099 -2.684; H -1.870 -1.327 -1.394; H -1.888 0.411 -1.955"}}, {"species": "IrCp(C2H4)⁺", "spin": "doublet", "⟨S²⟩_in_ωB97M-V": 0.76, "spins_relaxed": ["doublet", "quartet"], "starts_relaxed": {"by the learned potential": 32, "by DFT": 4}, "in_ωB97X-D3(BJ)": {"parts": [{"part": "Ir", "count": 1, "Hirshfeld_charge_e": 0.36, "Hirshfeld_spin": 0.55}, {"part": "Cp", "count": 1, "distances_Å": {"Ir–C": [2.112, 2.12, 2.211, 2.23, 2.239]}, "Hirshfeld_charge_e": 0.48, "Hirshfeld_spin": 0.26}, {"part": "C2H4", "count": 1, "distances_Å": {"Ir–C": [2.149, 2.151]}, "Hirshfeld_charge_e": 0.16, "Hirshfeld_spin": 0.19}], "angles_degrees": {"C2H4–Ir–Cp": [141]}, "zero_point_energy_eV": 3.786, "atoms_Å": "Ir 0.000 0.000 0.000; C 1.097 1.805 0.186; C -0.300 2.012 0.567; C -0.546 1.261 1.756; C 0.648 0.525 2.048; C 1.685 0.929 1.145; H 1.606 2.284 -0.650; H -1.005 2.674 0.063; H -1.493 1.196 2.293; H 0.767 -0.187 2.866; H 2.713 0.565 1.138; C 0.060 -0.343 -2.123; C -1.278 -0.190 -1.718; H 0.478 -1.354 -2.245; H 0.583 0.444 -2.674; H -1.891 -1.084 -1.526; H -1.842 0.720 -1.941"}}, {"species": "IrCp(C2H4)⁻", "spin": "doublet", "⟨S²⟩_in_ωB97M-V": 0.75, "starts_relaxed": {"by the learned potential": 28, "by DFT": 2}, "in_ωB97X-D3(BJ)": {"parts": [{"part": "Ir", "count": 1, "Hirshfeld_charge_e": -0.03, "Hirshfeld_spin": 0.75}, {"part": "Cp", "count": 1, "distances_Å": {"Ir–C": [2.252, 2.267, 2.269, 2.27, 2.27]}, "Hirshfeld_charge_e": -0.5, "Hirshfeld_spin": 0.18}, {"part": "C2H4", "count": 1, "distances_Å": {"Ir–C": [2.074, 2.074]}, "Hirshfeld_charge_e": -0.47, "Hirshfeld_spin": 0.07}], "angles_degrees": {"C2H4–Ir–Cp": [169]}, "zero_point_energy_eV": 3.67, "atoms_Å": "Ir 0.000 0.000 0.000; C 1.159 1.815 0.708; C -0.209 1.967 1.111; C -0.531 0.902 2.015; C 0.641 0.089 2.157; C 1.693 0.656 1.362; H 1.705 2.481 0.039; H -0.881 2.767 0.798; H -1.482 0.756 2.527; H 0.729 -0.796 2.789; H 2.718 0.292 1.295; C 0.108 -0.828 -1.899; C -1.293 -0.724 -1.451; H 0.548 -1.836 -1.974; H 0.455 -0.181 -2.720; H -1.826 -1.660 -1.215; H -1.961 -0.002 -1.948"}}], "notes_on_the_results": {"doubts": ["ωB97M-V is 0.36 eV from CCSD(T) for e⁻ + IrCp(C2H4) → IrCp + C2H4⁺ + 2 e⁻, so the main value is unsure.", "CCSD(T) is unsure, since its triples move it by 0.66 eV for e⁻ + IrCp(C2H4) → Ir(C2H4)⁺ + Cp + 2 e⁻.", "The triplet of Ir(C2H4)⁻ lies too close to its singlet to be sure of its spin.", "In ωB97M-V, Ir(C2H4)⁻ is a mixture of spins (⟨S²⟩ is 0.20, against 0.00 for a pure singlet), and no energy is corrected for that."]}, "run_times": ["ωB97X-D3(BJ) relaxations of a neutral species, with its vibrations, and its single points in four functionals and with spin–orbit coupling, and its ions at that structure, its Hartree–Fock orbitals and its dipole in small fields, in PySCF, 2 runs (11 to 17 atoms): 1,460 to 1,629 s each on 8 vCPUs (AMD EPYC, Intel Xeon).", "CCSD(T) in a quadruple-zeta basis, in PySCF, 6 runs (17 atoms): 1,062 to 10,182 s each on 32 vCPUs (AMD EPYC, Intel Xeon).", "search over the ions' shapes, conformers and spins, with the learned potential OrbMol-v2, 5 runs (6 to 17 atoms): 25 to 133 s each on 4 vCPUs (AMD EPYC).", "ωB97X-D3(BJ) relaxations of a cation, with its vibrations, and its single points in four functionals and with spin–orbit coupling, in PySCF, 2 runs (11 to 17 atoms): 1,008 to 1,044 s each on 8 vCPUs (AMD EPYC).", "ωB97X-D3(BJ) relaxations of an anion, with its vibrations, and its single points in four functionals and with spin–orbit coupling, in PySCF, 2 runs (11 to 17 atoms): 1,174 to 1,280 s each on 8 vCPUs (AMD EPYC).", "search over shapes, conformers and spins, with the learned potential OrbMol-v2 (7 atoms): 26 s on 4 vCPUs (AMD EPYC).", "ωB97X-D3(BJ) relaxations of a neutral species, with its vibrations, and its single points in four functionals and with spin–orbit coupling, and its ions at that structure, its Hartree–Fock orbitals and its dipole in small fields, in PySCF, 3 runs (6 to 10 atoms): 58 to 1,186 s each on 4 vCPUs (AMD EPYC).", "CCSD(T) in a quadruple-zeta basis, in PySCF, 9 runs (7 to 10 atoms): 145 to 526 s each on 8 vCPUs (AMD EPYC, Intel Xeon).", "ωB97X-D3(BJ) relaxations of a cation, with its vibrations, and its single points in four functionals and with spin–orbit coupling, in PySCF, 3 runs (6 to 10 atoms): 63 to 849 s each on 4 vCPUs (AMD EPYC).", "ωB97X-D3(BJ) relaxations of an anion, with its vibrations, and its single points in four functionals and with spin–orbit coupling, in PySCF, 2 runs (7 to 10 atoms): 441 to 897 s each on 4 vCPUs (AMD EPYC).", "CCSD(T) in a quadruple-zeta basis, in PySCF, 6 runs (11 atoms): 1,839 to 4,090 s each on 16 vCPUs (AMD EPYC, Intel Xeon).", "CCSD(T) in a quadruple-zeta basis, in PySCF, 2 runs (6 atoms): 15 to 25 s each on 4 vCPUs (AMD EPYC).", "ωB97X-D3(BJ) relaxations of an anion, in PySCF (6 atoms): 246 s on 4 vCPUs (Intel Xeon)."]}